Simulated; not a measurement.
{"formula": "YSc2Fe", "space_group": "P4/mmm", "property": "magnetocrystalline anisotropy and orbital moments", "method": {"name": "r²SCAN with spin–orbit coupling, in the projected form, by second variation, summed by tetrahedra", "program": "dft", "known_error": "On 20 ferromagnetic metals in our tests, given their measured structures and orders, it had the measured easy direction for 16 and the anisotropy constant within a factor of two for 10, but another order can reverse its sign. r²SCAN has no unique form for spins that can tilt. On 60 random magnets with small cells, in the DFT code but with smearing, older PAW data and coarser k-meshes, the spin–orbit part in its multicollinear form, which we trust less, differed from the projected form's by a median of 21%, and had the other sign for 6. In the projected form, second variation came within 10% of self-consistent runs for 56 of the 58 of those that had both."}, "notes": ["The anisotropy is for 0 K, and includes the dipolar energy. We haven't tested the orbital moments against measurements.", "The remaining notes are on the crystal's structure and ground state.", "r²SCAN puts the magnetic metals Cr, Fe and Co too low in energy beside many of their compounds, so one that has been made can seem unstable, most of all where that element is among its competing phases.", "r²SCAN can give a metal moments that are too large, or that the real one lacks, and can choose the wrong order."], "caution": "Some of these results are doubtful; see the notes after them.", "values": {"anisotropy_constant_MJ_per_m3": -0.019, "anisotropy_energy_meV_per_magnetic_atom": -0.011, "easy_plane_at_right_angles_to": "c", "direction_is_clear_of_the_k_point_error": false, "spin_magnetisation_T": 0.09, "orbital_moments_μB": {"spins along c": {"Y": 0.0, "Sc": -0.004, "Fe": 0.051}, "spins along a": {"Y": -0.002, "Sc": -0.004, "Fe": 0.057}}}, "structure": {"cell": {"a": 3.281, "c": 8.442}, "sites": [["Y", "1a", 0, 0, 0], ["Sc", "2h", 0.5, 0.5, 0.3205], ["Fe", "1b", 0, 0, 0.5]], "relaxed_in": "r²SCAN", "starting_structure": "a calculated one from the Alexandria database"}, "ground_state": {"method": "r²SCAN", "program": "dft", "energy_above_hull_meV_per_atom": 152, "magnetic_order": "ferromagnetic"}, "notes_on_the_results": {"notes": ["Spin–orbit coupling is added to the collinear state by second variation. In r²SCAN the spin moments within atomic spheres are Y −0.07, Sc −0.36, Fe 2.24 μB. The magnetic atoms are taken to be those of Fe.", "The spins come out lying in the plane at right angles to c. Along c they cost 0.0106 meV per magnetic atom more, so K = −0.0187 MJ/m³, to within about 0.0166 from the k-points and how they are summed. K is too near its error, so which direction is easier isn't settled.", "In meV per magnetic atom, the energy along a less that along c is made of −0.0008 from spin–orbit coupling in second variation with smearing, +0.0098 from removing the smearing and −0.0196 from the dipolar fields between the atoms (without a sample's shape). Half the change in each element's spin–orbit energy is Y +0.0287, Sc −0.0016, Fe −0.0304. That splits what two elements cause together equally between them, and would add up to the first part if second order were exact. The shares leave out what removing the smearing adds, so they are at best a rough guide to which element causes the anisotropy.", "Orbital moments are means over a site's atoms, projected on orthogonalised (Löwdin) atomic orbitals, in second variation, and positive where parallel to the atom's spin.", "The anisotropy field 2|K|/M would be 0.55 T, but no field, magnetic hardness or energy product is given as a value, since K's sign isn't settled.", "The elements' parts nearly cancel, so second variation may be far off a self-consistent result.", "The dipolar part is summed over the spin density of the run without spin–orbit coupling. It leaves out each atom's field on itself, taking an atom to be all the points that lie nearest to it. With touching spheres as the atoms, it would be −0.0195 meV per magnetic atom, in place of −0.0196.", "In its projected form, r²SCAN sees the spin density only along the direction that is being tested, so a tilt of the spins away from that direction has no exchange field.", "By the DFT code's own check, second variation's spin–orbit part may be off even in sign, through terms of higher order in the coupling or too coarse a k-mesh.", "The finest k-mesh has 3,456 points. The directions' energies are summed on it by tetrahedra, which have no smearing but converge more slowly with the k-mesh. The density, the spin and orbital moments and the elements' shares have a Gaussian smearing of 0.1 eV. The PAW data and the cutoff, of 561 eV, are the defaults of the DFT code."]}, "run_times": {"this_property": ["r²SCAN single point (4 atoms, 432 k-points, spin-polarised): 11 s on 4 vCPUs (Intel Xeon).", "NumPy and SciPy, dipolar sum over the spin density: 1 s on 4 vCPUs (Intel Xeon).", "r²SCAN single point with force-theorem magnetic anisotropy, continued from the converged state (4 atoms, 432 k-points, 3,456-point k-mesh for the non-self-consistent bands, spin-polarised): 56 s on 4 vCPUs (Intel Xeon).", "Together these used 4.5 vCPU-minutes."]}}